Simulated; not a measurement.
{"formula": "La4IrSe2S", "space_group": "P2/m", "property": "optical response and colour of a metal", "method": {"name": "r²SCAN+rVV10", "program": "dft", "known_error": "In our tests on 21 metals, its reflectance near 633 nm missed the measured one by 4 percentage points in the median, but by 19 to 28 in copper, TiN and AuAl₂, and in an earlier test by 38 in VN."}, "notes": ["The spectrum is that of independent particles, without local fields or spin–orbit coupling. The free electrons' damping isn't calculated, but taken as 0.1 eV. The transitions between bands are smeared by 0.1 eV, and their lifetimes, which would smooth peaks and dips, are left out.", "A reflectance is a flat surface's at normal incidence, and the colour is that of its mirror reflection in daylight. They and ε are means over polarisations. The film is free-standing and has that mean ε, and the sunlight is AM1.5G. The sphere is far smaller than the wavelength, and a value for a range is a mean over photon energy. The dip is the lowest clear local minimum from 390 to 750 nm, and its place is only rough.", "r²SCAN+rVV10 misplaces the f levels of La, so the transitions from or to them are unreliable.", "The lowest plasmon is taken as the first energy at which ε₁ rises through zero with an ε₂ under 2, or under 5 if that zero is sharp. The strongest peak of energy loss can lie far higher. Over 8 eV ε₁ often grazes zero, so the plasmon can be many eV wide, and another zero could have counted. Its energy hasn't been tested against measurement."], "structure": {"cell": {"a": 7.447, "b": 4.172, "c": 7.538, "beta": 110.12}, "sites": [["La", "2m", 0.2558, 0, 0.7592], ["La", "2n", 0.2266, 0.5, 0.2216], ["Ir", "1a", 0, 0, 0], ["Se", "1f", 0, 0.5, 0.5], ["Se", "1g", 0.5, 0, 0.5], ["S", "1e", 0.5, 0.5, 0]], "relaxed_in": "r²SCAN+rVV10", "starting_structure": "a calculated one from the Alexandria database"}, "values": {"unscreened_plasma_energy_of_free_electrons_eV": 2.55, "least_unscreened_plasma_energy_over_polarisations_eV": 2.03, "polarisation_of_plasmon_and_onset": "in the direction in which the crystal conducts best", "lowest_plasmon_eV": 11.67, "interband_onset_eV": null, "reflectance_percent": {"450 nm": 32, "550 nm": 24, "633 nm": 20, "650 nm": 22}, "permittivity_at_633_nm": {"ε1": 4.0, "ε2": 3.7}, "dip_in_reflectance": {"wavelength_nm": 610, "reflectance_percent": 20}, "interband_ε2": {"0.5 eV": 33, "0.75 eV": 18, "1 eV": 8.8, "1.25 eV": 5.7, "1.5 eV": 4.9, "2 eV": 3.3, "3 eV": 8.5, "5 eV": 7.2}, "colour_CIELAB": {"L*": 56, "a*": -2, "b*": -13, "C*": 13}, "sunlight_absorbed_by_an_opaque_piece_percent": 64, "daylight_through_a_10_nm_film_percent": 64, "width_of_hyperbolic_range_eV": 0.0, "absorption_of_a_small_sphere_in_water_um2_per_um3": {"400 to 700 nm": 10, "700 to 1350 nm": 13}, "mean_interband_ε2_from_800_to_2500_nm": 12}, "ground_state": {"method": "r²SCAN+rVV10", "program": "dft", "energy_above_hull_meV_per_atom": 16, "magnetic_order": "none"}, "notes_on_the_results": {"notes": ["The free electrons' plasma energy is 2.55 eV (3.2 along b, 2.3 at 43° from c and 2.0 at 23° from a). The plasmon is given for light polarised in the direction in which the crystal conducts best. That polarisation's ε₁ first rises through zero at 1.42 eV, but with an ε₂ of 4.6 that is too damped to count as a plasmon. With such a loss a zero counts only if its width is under a fifth of its energy, and this one's width is 0.70 eV. The lowest zero that is sharp, or has little loss, is the plasmon at 11.67 eV.", "Up to 8 eV, the mean ε₂ of the transitions between bands has local peaks of 9.0 at 3.1 eV and 9.6 at 5.6 eV. For light polarised in the direction in which the crystal conducts best, the ε₂ of the transitions between bands is already over 1 at 0.3 eV, the lowest energy that is looked at, so no onset is given. A clear window, in which it stays under 1 just above the plasmon, is looked for only where the plasmon lies under 5 eV.", "At 633 nm, depending on the polarisation, the reflectance runs from 17 to 24%, a contrast of 7 points.", "Between 0.5 and 5 eV, a small sphere of it in water absorbs with its most prominent peak at 1.24 eV, where its cross-section for each volume is 21 μm² per μm³ and ε is −2.3 + 3.9i for the polarisation that absorbs most. By 5 eV that cross-section has risen further, to 38. The sphere's plasmon needs ε₁ near −3.5 and a small ε₂.", "From 5.83 eV to 6.87 eV, ε₁ is negative for one polarisation and positive for another, and that is the widest of several such stretches. But to count as hyperbolic it has to be larger in size than ε₂ in both, and no such range is 0.05 eV wide. Within that stretch it comes nearest at 6.64 eV, where ε is −1.7 + 7.3i along b and 0.93 + 6.9i at 33° from c."]}, "run_times": {"this_property": ["r²SCAN+rVV10 single point with independent-particle optics (8 atoms, 294 k-points, 147-point k-mesh for the optics, 165 bands, k·p interpolation between the k-points): 49 s on 16 vCPUs (AMD EPYC)."]}}